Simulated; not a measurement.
{"formula": "Ba3In(BO3)3", "space_group": "R-3", "property": "surface energy and band edges", "of": {"face": "(1 0 -1 1)", "terminations": ["Ba, with O at 0.09 Å beneath it as cut", "O, with B at 0.16 Å beneath it as cut"]}, "method": {"name": "r²SCAN on a slab", "program": "dft"}, "notes": ["The cut breaks 12.9 Ba–O (2.68 to 2.92 Å), 3.2 In–O (2.20 Å) and 1.6 B–O (1.39 Å) bonds per nm², for the two new faces together.", "The slab's two sides differ, so its energy and stress are their means, and any pair of numbers is in the order of the terminations.", "The slab is bare and stoichiometric. A learned potential (PET-OMat) chose its cut.", "The remaining notes are on the crystal's structure and ground state.", "The gap in r²SCAN is typically 20 to 30% too narrow, by our tests."], "caution": "Some of these results are doubtful; see the notes after them.", "structure": {"cell": {"a": 12.781, "c": 9.401}, "sites": [["Ba", "18f", 0.0388, 0.4701, 0.3055], ["In", "3a", 0, 0, 0], ["In", "3b", 0, 0, 0.5], ["B", "18f", 0.0553, 0.1864, 0.235], ["O", "18f", 0.0114, 0.2579, 0.1866], ["O", "18f", 0.032, 0.8834, 0.1451], ["O", "18f", 0.0496, 0.1621, 0.3799]], "relaxed_in": "r²SCAN", "starting_structure": "a calculated one from the Materials Project", "slab": {"atoms": 96, "thickness_A": 21.5, "surface_cell": {"a": 8.02, "b": 8.02, "gamma": 105.7}}}, "values": {"mean_surface_energy_J_per_m2": null, "ionisation_energy_eV": null, "electron_affinity_eV": null}, "ground_state": {"method": "r²SCAN", "program": "dft", "energy_above_hull_meV_per_atom": 0, "magnetic_order": "none"}, "notes_on_the_results": {"notes": ["As cut, the slab has an electric field inside, from a polar cut or from charge that passes between its sides, and it wasn't relaxed. Another termination of this face needn't have one. Such a field tilts a slab's levels, and makes its energy depend on its thickness. So its figures are unreliable, and none is given as a value."], "on_the_method": {"known_error": "None applies, since it gives no value."}}, "run_times": {"this_property": ["The learned potential PET-OMat, first guess at the structure, which DFT may not use (32 atoms): 16 s on 4 vCPUs (AMD EPYC).", "The learned potential PET-OMat, screening and relaxations of candidate slabs, 4 runs: from 4.6 min (at most 128 atoms, 1 face) to 14 min (at most 128 atoms, 13 faces) on 16 vCPUs, summing to 33 min.", "r²SCAN relaxation in a fixed cell, 6 runs (cell with vacuum): from 33 s (64 atoms, 4 k-points, 7 steps) to 3.6 min (192 atoms, 4 k-points, 7 steps) on 16 vCPUs (AMD EPYC), summing to 12 min.", "r²SCAN single point, 13 runs: from 21 s (64 atoms, 4 k-points, cell with vacuum) to 9.9 min (96 atoms, 49 k-points, cell with vacuum) on 16 vCPUs, summing to 22 min.", "r²SCAN single point, 3 runs (32 atoms): from 38 s to 69 s (both of those: 36 k-points) on 4 vCPUs (AMD EPYC), summing to 2.8 min.", "r²SCAN single point with band energies, 3 runs (cell with vacuum): from 85 s (96 atoms, 9 k-points, bands at 17 k-points) to 5.3 min (192 atoms, 6 k-points, bands at 17 k-points) on 16 vCPUs (AMD EPYC), summing to 10 min.", "r²SCAN single point with band energies (32 atoms, 3×3×3 k-mesh, bands at 1 k-point): 22 s on 4 vCPUs (AMD EPYC).", "HSE06 single point with band energies (32 atoms, 3×3×3 k-mesh, bands at 1 k-point): 42 s on 16 vCPUs (AMD EPYC).", "HSE06 single point (64 atoms, 4 k-points, cell with vacuum): 27 min on 16 vCPUs (AMD EPYC).", "HSE06 single point, 2 runs (128 atoms, 2 k-points, cell with vacuum): 31 min to 1.8 h each on 32 vCPUs.", "Together these used 103 vCPU-hours.", "These runs were for 4 cuts of its faces together."]}}